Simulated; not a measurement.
{"material": "amorphous SiO₂/largely crystalline HfO₂ with an oxide layer of 75% Yb and 25% Ba", "family": "dipole layers between amorphous silica and largely crystalline hafnia", "design": {"dopant": "Ba", "codopant": "Yb", "share": 75}, "added_cations_1e14_per_cm2": {"Ba": 1.81, "Yb": 5.44}, "method": "Learned potentials made this structure. NEP89 quenched the two films, and PET-MAD relaxed them, and then, with every mass set to 25 u, melted the middle of the stack at 5000 K, held it at 3200 K for 4.5 ps, cooled it to 1400 K in 9 ps and then to 100 K, and relaxed it. r²SCAN in VASP at 420 eV (PAW, Γ point, dipole correction) then relaxed it for up to 12 steps, towards 0.12 eV/Å. Atoms tagged 0 stayed where the potentials put them, and those tagged 2 moved as one body. A threshold shift is the vacuum step of a blank, which is the same stack with a layer of HfO₂, less this stack's. The learned potential is poor for open 4f shells, so it melted Lu in place of Yb, and only the DFT relaxation tells the two apart. There Yb is trivalent, with its 4f electrons held in the core, so their levels are left out of the gap. Our DFT code has no PAW file of Eu, Gd or Yb with 4f in the core, so VASP calculated these cells. The undoped ones are our DFT code's.", "check_against_measurements": "This method missed its check: for six elements, differences between mean shifts were 0.32 V off, where 0.25 was allowed and predicting no change gives 0.44. That supports a large change's direction, and not its size. The other quantities are unchecked. No measured shift was compared for Ba. No measured shift was compared for Yb.", "limits": "There is no silicon channel, gate metal or fixed charge, and the layer was put at the interface by hand. The potentials have no explicit long-range electrostatics. PET-MAD's energies favour large dipoles more than r²SCAN's do, so it probably exaggerates differences between layers. The slab's free faces can set its gap. The melt's height is fixed by an assumed volume for each oxide, which the added thickness mostly repeats.", "note": "This is one small glass. Its step scatters from glass to glass by 0.6 to 1.2 V, depending on the layer, so only the mean of many is a prediction. A state's shares are of its weight inside VASP's PAW spheres, and another division would give other shares.", "zero_of_the_shifts": "The blank only adds HfO₂ to HfO₂, which should shift nothing, yet its vacuum step lies 0.26 ± 0.05 V from that of the stack with no layer, for an unknown cause. So the zero of these shifts is unsure by about that much, and those from the blank were mostly more negative than the measured ones.", "threshold_shift_of_all_cells_V": {"mean": -0.688, "standard_error": 0.084, "cells": 128, "mean_from_the_stack_with_no_layer": -0.423}, "r2SCAN": {"vacuum_step_hafnia_less_silica_eV": -0.583, "slab_gap_eV": 4.2, "highest_filled_state_shares": {"O": 0.91, "Si": 0.0, "Hf": 0.07, "Ba": 0.0, "Yb": 0.01}, "lowest_empty_state_shares": {"O": 0.13, "Si": 0.0, "Hf": 0.83, "Ba": 0.01, "Yb": 0.03}, "threshold_shift_V": -0.191, "largest_force_left_eV_per_angstrom": 0.472, "dopants": {"Ba": {"effective_coordination_number": 5.4, "oxygen_bond_angstrom": 2.737, "share_of_its_oxygens_on_Si": 0.45, "share_of_its_oxygens_on_Hf": 0.64}, "Yb": {"effective_coordination_number": 5.12, "oxygen_bond_angstrom": 2.202, "share_of_its_oxygens_on_Si": 0.56, "share_of_its_oxygens_on_Hf": 0.48}}, "Si_O_Si_bridges": 41, "oxygens_on_one_Si": 14, "O_O_bonds": 0}, "structure_from_the_learned_potentials": {"cell_angstrom": [10.5, 10.5, 29.0], "elements": "O O O O O O Si O O O O Si O Si O O O O O O Si Si O O O Si O O Si Si O O Si O O O Si Si O O O Si O Si O Si O O O O O Si Si Si O O Si Si O Si O Si O Si O O O Si O O O Si O O O Hf O O O Hf Hf Hf O O O Hf Hf O O O O O O O O O O O Hf O O Hf O Hf O Hf O O Hf Hf O O Hf O O Hf Hf Hf O O O O O Hf Hf Hf O O O O O O Hf O O O Hf Hf O O Hf Hf O O O O Ba Ba O Yb O Yb Yb Yb O Yb O Yb O O O O O", "tags": "1000110101101101010001000110101111010011010010111001100011011011001000101211222212112122121222211111122121122121211221122221211112122112111222121111111111111111111", "positions_angstrom": [[0.19, 5.323, 12.826], [0.661, 9.747, 8.067], [6.392, 0.08, 5.802], [7.056, 6.276, 7.692], [8.842, 0.765, 11.713], [6.605, 4.278, 9.406], [3.548, 4.322, 8.314], [10.32, 4.188, 17.174], [1.014, 5.761, 5.444], [2.603, 8.066, 8.619], [7.834, 7.325, 13.29], [2.032, 4.522, 5.743], [2.785, 7.197, 11.119], [6.353, 8.983, 9.786], [0.21, 8.219, 5.949], [8.493, 1.859, 9.297], [8.786, 9.761, 6.792], [3.705, 5.684, 9.267], [6.623, 9.384, 8.216], [3.448, 2.837, 8.961], [7.683, 5.137, 8.623], [7.822, 9.142, 17.11], [4.848, 4.446, 7.344], [6.923, 8.059, 5.866], [3.56, 4.6, 5.091], [10.303, 6.076, 9.45], [4.82, 3.924, 11.242], [0.083, 6.417, 7.855], [1.953, 9.52, 8.998], [8.781, 2.547, 7.816], [7.143, 7.854, 10.696], [2.263, 4.003, 11.958], [1.042, 5.497, 14.238], [9.36, 9.7, 16.733], [0.452, 0.403, 5.689], [0.041, 2.727, 12.075], [10.4, 6.648, 6.245], [6.131, 1.59, 6.369], [0.428, 4.728, 10.176], [5.076, 4.115, 13.923], [1.228, 3.154, 5.294], [0.697, 4.206, 11.719], [7.602, 1.926, 6.929], [0.953, 1.858, 6.255], [0.261, 7.322, 10.353], [5.069, 4.354, 5.738], [8.711, 5.864, 9.624], [4.866, 8.256, 9.793], [7.044, 2.551, 11.382], [2.431, 1.623, 6.864], [10.278, 2.245, 7.309], [9.699, 1.519, 12.888], [7.75, 1.248, 10.633], [3.51, 1.493, 8.057], [5.62, 2.829, 5.417], [5.017, 1.381, 7.523], [6.945, 6.889, 12.04], [6.35, 3.98, 10.961], [8.871, 6.285, 5.759], [3.573, 7.268, 9.654], [1.604, 9.495, 10.587], [7.275, 6.494, 6.1], [7.158, 5.159, 11.85], [1.329, 8.052, 11.342], [2.263, 4.556, 7.355], [8.531, 4.134, 7.684], [6.693, 10.489, 10.431], [10.399, 9.663, 6.621], [6.222, 5.468, 5.345], [3.064, 0.186, 8.866], [2.005, 1.627, 18.098], [7.186, 9.444, 6.681], [0.259, 1.364, 16.251], [4.016, 10.336, 23.897], [5.196, 3.547, 17.925], [0.585, 5.444, 18.519], [9.253, 2.689, 21.895], [7.513, 7.896, 23.851], [7.518, 10.338, 23.899], [5.764, 3.937, 23.479], [5.732, 2.838, 19.802], [7.515, 1.278, 22.374], [9.116, 1.684, 18.172], [6.897, 10.356, 16.577], [4.014, 2.643, 23.846], [2.808, 7.136, 15.855], [4.019, 6.523, 22.373], [9.266, 0.159, 22.085], [1.765, 9.467, 18.468], [4.013, 5.086, 23.905], [7.384, 1.663, 20.3], [2.259, 2.683, 21.894], [0.519, 5.083, 23.909], [9.261, 7.937, 21.894], [5.768, 0.16, 22.082], [4.046, 4.066, 20.117], [9.844, 9.667, 19.544], [4.301, 9.054, 19.291], [2.326, 2.708, 19.779], [5.756, 6.4, 18.289], [2.262, 4.133, 18.21], [5.768, 9.188, 23.471], [5.762, 2.686, 21.891], [4.027, 5.298, 18.509], [7.514, 5.088, 23.909], [9.081, 2.82, 19.77], [6.984, 5.219, 15.575], [0.509, 2.641, 23.85], [9.263, 3.938, 23.484], [5.816, 7.825, 19.706], [5.767, 5.407, 22.089], [0.541, 1.515, 20.188], [7.516, 6.526, 22.379], [4.016, 6.693, 20.204], [2.014, 8.974, 15.648], [2.269, 9.185, 23.472], [0.52, 6.52, 22.377], [9.222, 7.895, 19.787], [9.424, 6.589, 18.232], [2.275, 7.932, 21.887], [7.508, 2.644, 23.852], [4.023, 7.894, 23.845], [9.267, 5.41, 22.097], [2.481, 8.14, 19.674], [4.015, 1.274, 22.372], [1.344, 2.957, 16.534], [0.628, 6.97, 20.163], [7.534, 6.818, 20.341], [0.264, 4.112, 19.922], [0.524, 7.891, 23.843], [6.632, 2.579, 15.628], [2.267, 5.405, 22.087], [9.266, 9.189, 23.477], [2.594, 6.087, 14.051], [3.306, 2.338, 15.695], [0.517, 10.332, 23.902], [4.849, 3.579, 15.865], [0.292, 0.358, 18.271], [4.077, 1.556, 20.132], [2.264, 0.157, 22.083], [0.515, 1.273, 22.376], [2.265, 3.936, 23.479], [2.389, 6.755, 18.05], [5.768, 7.935, 21.887], [5.42, 6.897, 12.626], [4.537, 7.977, 15.661], [2.505, 1.786, 13.175], [3.976, 10.386, 17.051], [0.931, 8.234, 12.839], [7.638, 5.604, 17.598], [3.905, 5.316, 16.405], [6.319, 7.136, 14.856], [7.243, 3.82, 13.999], [0.226, 8.927, 14.687], [1.234, 3.97, 14.772], [3.908, 5.338, 12.489], [7.45, 8.778, 18.698], [8.426, 1.374, 16.157], [7.567, 4.024, 19.196], [7.626, 7.713, 16.38], [0.562, 6.64, 15.296], [8.742, 2.224, 14.005], [0.184, 0.45, 13.576]]}, "structure_after_r2SCAN": {"cell_angstrom": [10.5, 10.5, 29.0], "elements": "O O O O O O Si O O O O Si O Si O O O O O O Si Si O O O Si O O Si Si O O Si O O O Si Si O O O Si O Si O Si O O O O O Si Si Si O O Si Si O Si O Si O Si O O O Si O O O Si O O O Hf O O O Hf Hf Hf O O O Hf Hf O O O O O O O O O O O Hf O O Hf O Hf O Hf O O Hf Hf O O Hf O O Hf Hf Hf O O O O O Hf Hf Hf O O O O O O Hf O O O Hf Hf O O Hf Hf O O O O Ba Ba O Yb O Yb Yb Yb O Yb O Yb O O O O O", "tags": "1000110101101101010001000110101111010011010010111001100011011011001000101211222212112122121222211111122121122121211221122221211112122112111222121111111111111111111", "positions_angstrom": [[0.182, 5.531, 12.69], [0.661, 9.747, 8.067], [6.392, 0.08, 5.802], [7.056, 6.276, 7.692], [8.85, 0.842, 11.723], [6.544, 4.291, 9.355], [3.548, 4.322, 8.314], [10.405, 4.525, 17.153], [1.014, 5.761, 5.444], [2.615, 8.076, 8.578], [7.715, 6.928, 13.332], [2.032, 4.522, 5.743], [2.728, 7.23, 11.073], [6.372, 8.968, 9.782], [0.21, 8.219, 5.949], [8.525, 1.826, 9.274], [8.786, 9.761, 6.792], [3.711, 5.685, 9.275], [6.623, 9.384, 8.216], [3.448, 2.837, 8.961], [7.683, 5.137, 8.623], [7.74, 9.461, 16.747], [4.848, 4.446, 7.344], [6.923, 8.059, 5.866], [3.56, 4.6, 5.091], [10.293, 6.126, 9.437], [4.761, 3.86, 11.302], [0.083, 6.417, 7.855], [1.959, 9.521, 8.98], [8.781, 2.547, 7.816], [7.215, 7.859, 10.669], [2.27, 4.136, 11.977], [1.049, 5.803, 14.088], [9.228, 10.002, 16.219], [0.452, 0.403, 5.689], [0.027, 2.885, 11.92], [10.4, 6.648, 6.245], [6.131, 1.59, 6.369], [0.515, 4.815, 10.101], [5.363, 4.819, 13.889], [1.228, 3.154, 5.294], [0.725, 4.349, 11.663], [7.602, 1.926, 6.929], [0.953, 1.858, 6.255], [0.204, 7.408, 10.306], [5.069, 4.354, 5.738], [8.713, 5.844, 9.63], [4.885, 8.239, 9.761], [6.986, 2.515, 11.26], [2.431, 1.623, 6.864], [10.278, 2.245, 7.309], [9.73, 1.716, 12.796], [7.757, 1.235, 10.603], [3.51, 1.493, 8.057], [5.62, 2.829, 5.417], [5.017, 1.381, 7.523], [6.89, 6.841, 11.956], [6.272, 3.929, 10.906], [8.871, 6.285, 5.759], [3.57, 7.284, 9.632], [1.606, 9.532, 10.559], [7.275, 6.494, 6.1], [7.082, 5.14, 11.715], [1.28, 8.108, 11.311], [2.263, 4.556, 7.355], [8.531, 4.134, 7.684], [6.716, 10.463, 10.43], [10.399, 9.663, 6.621], [6.222, 5.468, 5.345], [3.064, 0.186, 8.866], [2.186, 2.155, 17.966], [7.186, 9.444, 6.681], [0.401, 1.72, 16.187], [4.149, 10.884, 23.651], [5.305, 3.995, 17.738], [0.745, 5.918, 18.308], [9.385, 3.237, 21.65], [7.645, 8.444, 23.606], [7.651, 10.886, 23.654], [5.896, 4.485, 23.234], [5.845, 3.307, 19.593], [7.648, 1.826, 22.129], [9.186, 2.083, 17.986], [6.827, 10.755, 16.406], [4.146, 3.191, 23.601], [2.849, 7.525, 15.626], [4.151, 7.071, 22.128], [9.398, 0.707, 21.84], [1.883, 9.978, 18.313], [4.146, 5.634, 23.659], [7.52, 2.188, 20.071], [2.391, 3.231, 21.648], [0.651, 5.631, 23.664], [9.393, 8.485, 21.648], [5.9, 0.708, 21.836], [4.144, 4.591, 19.875], [9.901, 10.144, 19.235], [4.433, 9.521, 19.006], [2.458, 3.317, 19.571], [5.864, 6.882, 18.107], [2.418, 4.665, 17.898], [5.901, 9.736, 23.226], [5.894, 3.234, 21.646], [4.169, 5.812, 18.26], [7.646, 5.636, 23.663], [9.222, 3.312, 19.514], [7.118, 5.389, 15.709], [0.641, 3.189, 23.604], [9.395, 4.486, 23.238], [5.935, 8.32, 19.481], [5.9, 5.955, 21.844], [0.637, 2.019, 19.966], [7.648, 7.074, 22.134], [4.141, 7.199, 19.978], [1.982, 9.319, 15.5], [2.402, 9.733, 23.226], [0.652, 7.068, 22.131], [9.356, 8.375, 19.533], [9.624, 7.092, 17.982], [2.407, 8.48, 21.642], [7.641, 3.192, 23.606], [4.155, 8.442, 23.599], [9.399, 5.958, 21.851], [2.624, 8.62, 19.448], [4.148, 1.822, 22.126], [1.45, 3.366, 16.385], [0.768, 7.462, 19.929], [7.67, 7.318, 20.095], [0.54, 4.589, 19.746], [0.656, 8.439, 23.598], [6.653, 2.852, 15.309], [2.4, 5.953, 21.841], [9.399, 9.737, 23.231], [2.614, 6.336, 13.889], [3.411, 2.831, 15.478], [0.649, 10.88, 23.657], [5.052, 3.97, 15.71], [0.478, 0.914, 18.184], [4.218, 2.088, 19.948], [2.396, 0.705, 21.838], [0.647, 1.821, 22.131], [2.397, 4.484, 23.234], [2.535, 7.25, 17.806], [5.901, 8.483, 21.642], [5.34, 7.095, 12.364], [4.489, 8.464, 15.252], [2.56, 1.872, 13.091], [4.054, 10.802, 16.768], [0.841, 8.334, 12.79], [7.776, 6.114, 17.541], [4.238, 5.885, 16.148], [6.023, 7.088, 14.796], [7.533, 4.329, 13.943], [0.169, 9.216, 14.612], [1.169, 4.288, 14.656], [3.926, 5.487, 12.382], [7.564, 9.126, 18.377], [8.455, 1.679, 15.993], [7.71, 4.528, 19.038], [7.448, 8.03, 16.072], [0.608, 6.937, 15.177], [8.837, 2.511, 13.897], [0.254, 0.685, 13.487]]}, "run_times": ["melt and quench of 2 cells with the learned potential PET-MAD, 64 runs (163 atoms): 3,443 to 9,035 s each on 4 vCPUs (AMD EPYC, Intel Xeon).", "r²SCAN relaxation in VASP, 128 runs (163 atoms): 1,469 to 5,126 s each on 16 vCPUs (AMD EPYC, Intel Xeon).", "HSE06 single point in VASP, 4 runs (163 atoms): 1,320 to 2,649 s each on 16 vCPUs (AMD EPYC, Intel Xeon)."]}